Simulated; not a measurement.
{"formula": "EuSe2", "space_group": "I4/mcm", "property": "relaxed structure and ground state", "method": {"name": "PBE", "program": "VASP 6.6.1", "in_general": "The crystal is relaxed with density functional theory in VASP, a plane-wave PAW code, using PBE, a GGA functional, with spin. DFT starts from a learned potential's guess (PET-MAD or PET-OMat) where that lies near the starting structure, and from the starting structure too where the guess goes far. A few collinear magnetic orders are tried wherever a moment survives, and the relaxation keeps the starting symmetry unless such an order lowers it. All this is at 0 K, for perfectly ordered crystals, without zero-point energy, spin–orbit coupling, a Hubbard U or long-range dispersion forces. VASP gives the energies, forces and stresses, and our own optimiser moves the atoms and the cell, with the stress corrected for the finite cutoff.", "caveats": ["The ground state's runs didn't search the filling of the open d or f shell, so a state of lower energy, perhaps with a gap, may have been missed."]}, "caution": "Some of these results are doubtful; see the notes after them.", "structure": {"cell": {"a": 6.372, "c": 7.697}, "sites": [["Eu", "4a", 0, 0, 0.25], ["Se", "8h", 0.1392, 0.6392, 0]], "relaxed_in": "PBE", "starting_structure": "a calculated one from the Alexandria database", "before_relaxation": {"space_group": "I4/mcm", "cell": {"a": 6.371, "c": 7.768}, "sites": [["Eu", "4a", 0, 0, 0.25], ["Se", "8h", 0.1379, 0.6379, 0]]}}, "values": {"volume_Å3_per_atom": 26.04, "density_g_per_cm3": 6.59, "formation_energy_eV_per_atom": -1.364, "band_gap_eV": 0.0, "magnetic_order": "ferromagnetic", "net_spin_moment_μB_per_formula_unit": 6.95, "largest_atomic_spin_moment_μB": 6.71}, "notes_on_the_results": {"notes": ["Relaxed EuSe₂: space group I4/mcm, 6 atoms in the primitive cell, 26.04 Å³ per atom, 6.59 g/cm³", "Neighbours: Eu has 8 Se at 3.13 Å and 2 Eu at 3.85 Å [EuSe₈ square antiprism]. Se has 1 Se at 2.51 Å and 4 Eu at 3.13 Å.", "Formation energy: −1.364 eV per atom, from bcc Eu (space group Im-3m, antiferromagnetic in PBE) and trigonal Se (space group P3_121).", "Magnetism: undecided, since the lowest states are too close to rank with confidence. One has opposed spins and no net moment, and the results here are for another, which is ferromagnetic, with a net moment of 6.95 μB per formula unit (μ₀M = 1.037 T). The pairs that Se bridges at over 140° are Eu–Se–Eu at 5.93 Å (143°). The moments within atomic spheres, whose radii are about 0.4 of each atom's shortest bond and so grow with it, are Eu 6.71 μB.", "This is the lowest state found from seven collinear starts. On the structure relaxed from parallel spins, rougher runs with fewer k-points give the states these energies in meV per Eu, by the share of Eu–Eu pairs that are opposed: parallel, 0; none at 3.85 Å, half at 4.51 Å and half at 5.93 Å, +0.9; none at 3.85 Å, all at 4.51 Å and all at 5.93 Å, +2.1; all at 3.85 Å, half at 4.51 Å and half at 5.93 Å, +3.0. With the full k-points, and relaxed only where that promised a gain, the best other state lies 0.3 meV per Eu higher. The list leaves out further states, from +3.4 up.", "Band gap (PBE): none, as the valence and conduction bands overlap, by at least 0.39 eV. The density of states at the Fermi level, averaged over about 0.1 eV, is 0.45 per eV per atom. Its spin polarisation is 47%, in favour of the majority spin. It isn't a half-metal: the minority spin has a gap of 0.55 eV, but the Fermi level lies 0.14 eV above it. But PBE puts europium's filled 4f states too high, which often closes a gap, and makes what is said of the two spins unreliable. The electrons here nearly fill whole bands, so the real crystal may well be a semiconductor."], "on_the_method": {"caveats": ["The density of states at the Fermi level, averaged over about 0.1 eV, is 0.45 per eV per atom. Its spin polarisation is 47%, in favour of the majority spin. It isn't a half-metal: the minority spin has a gap of 0.55 eV, but the Fermi level lies 0.14 eV above it. But PBE puts europium's filled 4f states too high, which often closes a gap, and makes what is said of the two spins unreliable."]}}, "run_times": {"this_calculation": ["The learned potential PET-OMat, first guess at the structure, which DFT may not use (6 atoms): 10 s on 4 vCPUs (AMD EPYC).", "VASP, PBE single point, 13 runs (spin-polarised): from 21 s (6 atoms, 3×3×3 k-mesh, light settings) to 13 min (12 atoms, 256 k-points) on 16 vCPUs, summing to 38 min.", "The learned potential PET-OMat, finite-difference Hessian to precondition DFT's relaxation (6 atoms): 12 s on 4 vCPUs (AMD EPYC).", "VASP, PBE relaxation (6 atoms, 5×5×5 k-mesh, spin-polarised, 3 steps): 3.7 min on 16 vCPUs (AMD EPYC).", "VASP, PBE single point with band energies (6 atoms, 8×8×8 k-mesh, bands at 150 k-points, spin-polarised): 3.8 min on 16 vCPUs (AMD EPYC).", "Together these used 12 vCPU-hours."]}}